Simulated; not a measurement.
{"formula": "NaCaPt2P2", "space_group": "Pmc2_1", "property": "relaxed structure and formation energy", "method": {"name": "r²SCAN", "program": "our DFT code", "known_error": "On compounds other than oxides and halides in our tests, it missed measured formation enthalpies by 0.06 eV per atom and volumes by 1.6% on average. Its competing phases and elements may have used any of our builds. Put on one zero, their energies agreed within 0.13 meV per atom in nine of ten, but about one magnetic run in fifty ended in another state."}, "notes": ["A learned potential took the relaxation's first steps, and DFT finished it. No distortion of lower symmetry was looked for, except any that an order of spins or orbitals brings, so the crystal may be unstable against one.", "The values with spin–orbit coupling rest on a further run, with no atom moved. All the others leave it out. In our tests on six compounds, our DFT code and VASP differed by 0.01 eV per atom on average in the coupling's effect on the formation energy.", "The hull is built from a list of measured and predicted phases of these elements, in the same method. Most of those were relaxed by a learned potential and then loosely by DFT, which in a few left the potential's cell as it was.", "In our tests the cohesive energies of 22 transition metals missed by 0.4 eV per atom on average, and a compound carries its elements' errors in proportion.", "The states at the Fermi level are averaged over about 0.1 eV.", "A label such as Pt1 counts that element's sites, in the structure's order.", "The formation energy is relative to bcc Na, fcc Ca, fcc Pt and black P (measured enthalpies usually start from red P or else from white P, which lies higher).", "Our list of phases has no other structure of this formula, so none was compared."], "values": {"formation_energy_eV_per_atom": -0.988, "energy_above_hull_meV_per_atom": 16, "cohesive_energy_eV_per_atom": 4.54, "band_gap_eV": 0.0, "states_at_fermi_level_per_eV_per_atom": 0.32, "unenhanced_sommerfeld_coefficient_mJ_per_K2_per_mol_of_atoms": 0.76, "density_g_per_cm3": 7.27, "volume_Å3_per_atom": 19.6, "magnetic_order": "none", "formation_energy_with_spin_orbit_eV_per_atom": -0.974, "band_gap_with_spin_orbit_eV": 0.0, "states_at_fermi_level_with_spin_orbit_per_eV_per_atom": 0.31, "dimensions_of_bonding": 3, "is_polar": true, "nearest_neighbours_Å": {"Pt–P": 2.24, "Na–P": 3.0, "Ca–P": 3.02}, "neighbours": {"Na": "6 P (2 at 3.00, 2 at 3.04 and 2 at 3.11 Å) [distorted NaP₆ trigonal prism]", "Ca": "4 P (2 at 3.02 and 2 at 3.04 Å) and 4 Pt (2 at 3.03 and 2 at 3.06 Å)", "Pt1": "3 P (1 at 2.24, 1 at 2.25 and 1 at 2.42 Å) and 1 Pt at 2.86 Å [PtP₃, flat, with angles of 101, 107 and 152°]", "Pt2": "3 P (1 at 2.24, 1 at 2.42 and 1 at 2.43 Å) and 1 Pt at 2.86 Å [PtP₃, flat, with angles of 103, 106 and 151°]", "P1": "3 Pt (2 at 2.24 and 1 at 2.25 Å) and 4 Na (2 at 3.00 and 2 at 3.04 Å)", "P2": "3 Pt (2 at 2.42 and 1 at 2.43 Å), 4 Ca (2 at 3.02 and 2 at 3.04 Å) and 2 Na at 3.11 Å"}, "shortest_distances_of_other_pairs_Å": {"Na–Pt": 3.27, "Ca–Ca": 3.56, "Na–Ca": 3.64, "Na–Na": 3.88}, "lowest_mixture_of_other_formulas": [{"formula": "CaPtP", "space_group": "Pmc2_1", "share_of_atoms": 0.5, "formation_energy_eV_per_atom": -1.29, "structure_is_from": "the Materials Project"}, {"formula": "NaPtP", "space_group": "P2_13", "share_of_atoms": 0.5, "formation_energy_eV_per_atom": -0.717, "structure_is_from": "OQMD"}], "energy_above_that_mixture_meV_per_atom": 16}, "structure": {"cell": {"a": 4.41, "b": 8.203, "c": 6.503}, "sites": [["Na", "2a", 0, 0.129, 0], ["Ca", "2a", 0, 0.4119, 0.4319], ["Pt", "2b", 0.5, 0.1634, 0.37], ["Pt", "2b", 0.5, 0.3431, 0.7465], ["P", "2b", 0.5, 0.0732, 0.6958], ["P", "2b", 0.5, 0.38, 0.1173]], "relaxed_in": "r²SCAN", "before_relaxation": {"source": "a calculated one, made by putting other elements into a structure from the Materials Project or the Crystallography Open Database and relaxing it with the learned potential PET-OMat", "space_group": "Pmc2_1", "cell": {"a": 4.496, "b": 8.294, "c": 6.496}, "sites": [["Na", "2a", 0, 0.1273, 0], ["Ca", "2a", 0, 0.4079, 0.4369], ["Pt", "2b", 0.5, 0.165, 0.3695], ["Pt", "2b", 0.5, 0.3431, 0.7529], ["P", "2b", 0.5, 0.0737, 0.6979], ["P", "2b", 0.5, 0.3832, 0.1221]]}}, "notes_on_the_results": {"notes": ["Through its 6 P, Na shares faces with 2 Na, edges with 2 Na, 2 Ca and 6 Pt, and corners with 4 Na (Na–P–Na 153°), 4 Ca and 6 Pt. Through its 4 P, Ca shares edges with 2 Na, 4 Ca and 2 Pt, and corners with 4 Na, 4 Ca (Ca–P–Ca 139°) and 8 Pt. Through its 3 P, Pt1 shares edges with 4 Na, and corners with 2 Na, 4 Ca and 6 Pt (Pt–P–Pt 79 to 141°). Through its 3 P, Pt2 shares edges with 2 Na and 2 Ca, and corners with 4 Na, 4 Ca and 6 Pt (Pt–P–Pt 79 to 141°).", "No lower state came from starting with parallel or opposed spins."]}, "run_times": {"relaxation_and_ground_state": ["Our DFT code, r²SCAN single point, 8 runs (12 atoms): from 18 s (54 k-points, spin-polarised) to 59 s (360 k-points) on 4 vCPUs (Intel Xeon), summing to 4.3 min.", "Our DFT code, r²SCAN single point, 5 runs (spin-polarised, light settings): from 25 s (12 atoms, 144 k-points) to 40 s (24 atoms, 80 k-points) on 16 vCPUs (Intel Xeon), summing to 2.8 min.", "Our DFT code, r²SCAN relaxation (12 atoms, 168 k-points, 8 steps): 32 s on 16 vCPUs (Intel Xeon).", "Our DFT code, r²SCAN single point with band energies (12 atoms, 200 k-points, bands at 198 k-points): 20 s on 16 vCPUs (Intel Xeon).", "Our DFT code, r²SCAN single point with density of states (12 atoms, 108 k-points, 864-point k-mesh for the density of states): 20 s on 16 vCPUs (Intel Xeon).", "Our DFT code, r²SCAN+SOC single point with density of states (12 atoms, 108 k-points, 864-point k-mesh for the density of states): 81 s on 16 vCPUs (Intel Xeon).", "Together these used 1.7 vCPU-hours."]}}